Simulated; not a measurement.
{"series": "A molecule parts over two of the surface's atoms (the etchant: HF; the surface: fluorinated bixbyite Y₂O₃(111), with 3.1 bridging F per nm²; the site: 1; the cation's halogens: F₂; the atoms to which its halves are drawn: Y and O)", "what_changes": "the proton's relay", "about": "These values are gathered from the members' own records, and the series may have further members that aren't given here. A pair of members is compared in the methods that have both. The methods disagree on it if two put it in opposite orders, each by more than any stated margin, and it's otherwise too close to tell if one is within that margin. Signs are counted likewise. A percentage is null where the mean size is within the margin. Agreement between methods doesn't show that they're right.", "quantities": [{"quantity": "the reaction energy, in eV", "methods_and_checks": ["Plane-wave PAW DFT on slabs in VASP 6.6.1, with no zero-point terms. A learned potential proposed the structures, r²SCAN+rVV10 converged them, and any other method is a single point on those. This sort of step hasn't been checked against measurements. Where 17 saddles from the same search were set against experiments, mostly for small molecules on silicon and metals, r²SCAN+rVV10's energy from the gas was off by 0.38 eV on average (70% of their mean size), and too low in 16. These checks, and any counts of repeated searches, are from calculations in our DFT code, another code. The quickest 26 of 28 steps that were searched afresh in both codes had the same sort of outcome, though in one a search found only a part of the path. Their r²SCAN+rVV10 barriers and other energies differed by a mean 0.018 eV (under 2%), and by at most 0.05 eV but for two reaction energies (0.13 and 0.28 eV), whose searches probably found different products. The other 2 weren't compared. RPBE has no dispersion term, so can put a state that dispersion binds, as it does a large adsorbed molecule, far too high. The methods' agreement is therefore also counted without it. A relay comes back unchanged, so it can't change this energy. Any differences here only show which forms of the surface and the product each case's search found."], "members": [{"member": "HF", "note": "Its own record lists a doubt. It's to the lowest product found. The path's own is -1.66 eV in r²SCAN+rVV10.", "r²SCAN+rVV10": -1.77, "HSE06-D3(BJ)": -1.59, "rev-vdW-DF2": -1.55, "RPBE": -1.11}, {"member": "none", "note": "Its path ends as *YF₂–F + H (on 1 O). It's to the lowest product found, which is at another bond or site than the path. The path's own is -1.66 eV in r²SCAN+rVV10. ", "r²SCAN+rVV10": -1.77, "HSE06-D3(BJ)": -1.59, "rev-vdW-DF2": -1.55, "RPBE": -1.11}], "agreement": {"margin": 0.03, "all methods but RPBE": {"on_each_member's_sign": {"agree": 2, "disagree": 0}, "on_each_pair's_order": {"agree": 0, "disagree": 0, "too_close_to_tell": 1}}, "all methods": {"on_each_member's_sign": {"agree": 2, "disagree": 0}, "on_each_pair's_order": {"agree": 0, "disagree": 0, "too_close_to_tell": 1}}, "HSE06-D3(BJ) against r²SCAN+rVV10": {"on_each_member's_sign": {"agree": 2, "disagree": 0}, "on_each_pair's_order": {"agree": 0, "disagree": 0, "too_close_to_tell": 1}, "mean_difference": 0.18, "mean_absolute_difference_as_percent_of_the_mean_size": 10.2, "mean_absolute_difference_in_changes_between_members_as_percent_of_their_mean_size": null}, "rev-vdW-DF2 against r²SCAN+rVV10": {"on_each_member's_sign": {"agree": 2, "disagree": 0}, "on_each_pair's_order": {"agree": 0, "disagree": 0, "too_close_to_tell": 1}, "mean_difference": 0.22, "mean_absolute_difference_as_percent_of_the_mean_size": 12.4, "mean_absolute_difference_in_changes_between_members_as_percent_of_their_mean_size": null}, "RPBE against r²SCAN+rVV10": {"on_each_member's_sign": {"agree": 2, "disagree": 0}, "on_each_pair's_order": {"agree": 0, "disagree": 0, "too_close_to_tell": 1}, "mean_difference": 0.66, "mean_absolute_difference_as_percent_of_the_mean_size": 37.3, "mean_absolute_difference_in_changes_between_members_as_percent_of_their_mean_size": null}}}]}